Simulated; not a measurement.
{"formula": "ErCuSb2", "space_group": "P4/nmm", "property": "relaxed structure and formation energy", "method": {"name": "r²SCAN", "program": "our DFT code", "known_error": "On compounds of trivalent lanthanides with 4f in the core in our tests, it missed measured volumes by 1.5% and five formation enthalpies by 0.1 eV per atom on average. Its competing phases and elements may have used one too. Put on one zero, their energies agreed within 0.13 meV per atom in nine of ten, but about one magnetic run in fifty ended in another state."}, "notes": ["A learned potential took the relaxation's first steps, and DFT finished it. No distortion of lower symmetry was looked for, except any that an order of spins or orbitals brings, so the crystal may be unstable against one.", "The values with spin–orbit coupling rest on a further run, with no atom moved. All the others leave it out. The coupling's change in the states at the Fermi level is from a coarse mesh of k-points, which in our tests left it up to 0.06 per eV per atom off.", "The hull is built from a list of measured and predicted phases of these elements, in the same method. Most of those were relaxed by a learned potential and then loosely by DFT, which in a few left the potential's cell as it was.", "The states at the Fermi level are averaged over about 0.1 eV.", "A label such as Sb1 counts that element's sites, in the structure's order.", "Er is calculated as trivalent, with its 4f electrons held in the core, so their moment and levels are left out. Its PAW file is pslibrary's, regenerated with an added f projector that was set by agreement with VASP.", "Holding 4f in the core leaves false steps in formation energy from one lanthanide to the next. The energy above the hull mostly cancels these steps. A frozen 4f shell overstates the lanthanides' contraction. In our r²SCAN tests against measured cells, insulators' volumes were typically 2% too large with Pr or Nd and 1 to 2% too small with Dy to Tm, against 0.5% too large with Y, La or Lu.", "Its values with spin–orbit coupling are our DFT code's without it, plus the changes that VASP finds in r²SCAN, since our DFT code can't add it with our PAW files that hold 4f electrons in the core."], "values": {"formation_energy_eV_per_atom": -0.663, "energy_above_hull_meV_per_atom": 9, "band_gap_eV": 0.0, "states_at_fermi_level_per_eV_per_atom": 0.29, "unenhanced_sommerfeld_coefficient_mJ_per_K2_per_mol_of_atoms": 0.69, "density_g_per_cm3": 8.82, "volume_Å3_per_atom": 22.33, "magnetic_order_without_4f_moments": "none", "formation_energy_with_spin_orbit_eV_per_atom": -0.66, "band_gap_with_spin_orbit_eV": 0.0, "states_at_fermi_level_with_spin_orbit_per_eV_per_atom": 0.31, "dimensions_of_bonding": 3, "is_polar": false, "nearest_neighbours_Å": {"Cu–Sb": 2.65, "Sb–Sb": 3.0, "Er–Sb": 3.13}, "neighbours": {"Er": "8 Sb (4 at 3.13 and 4 at 3.25 Å) and 4 Cu at 3.28 Å [distorted cuboctahedron]", "Cu": "4 Sb at 2.65 Å, 4 Cu at 3.00 Å and 4 Er at 3.28 Å", "Sb1": "4 Sb at 3.00 Å and 4 Er at 3.25 Å", "Sb2": "4 Cu at 2.65 Å and 4 Er at 3.13 Å"}, "lowest_mixture_of_other_formulas": [{"formula": "Er3Cu3Sb4", "space_group": "I-43d", "share_of_atoms": 0.833, "formation_energy_eV_per_atom": -0.807, "structure_is_from": "the Materials Project"}, {"formula": "Sb", "share_of_atoms": 0.167}], "energy_above_that_mixture_meV_per_atom": 9}, "structure": {"origin_choice": 2, "cell": {"a": 4.236, "c": 9.958}, "sites": [["Er", "2c", 0.25, 0.25, 0.2519], ["Cu", "2a", 0.75, 0.25, 0], ["Sb", "2b", 0.75, 0.25, 0.5], ["Sb", "2c", 0.25, 0.25, 0.8394]], "relaxed_in": "r²SCAN", "before_relaxation": {"source": "a calculated one from the Materials Project", "space_group": "P4/nmm", "origin_choice": 2, "cell": {"a": 4.274, "c": 9.771}, "sites": [["Er", "2c", 0.25, 0.25, 0.2529], ["Cu", "2a", 0.75, 0.25, 0], ["Sb", "2b", 0.75, 0.25, 0.5], ["Sb", "2c", 0.25, 0.25, 0.84]]}}, "notes_on_the_results": {"notes": ["The formation energy is relative to hcp Er (taken without spin, though weak 5d moments would lower it by about 20 meV per atom), fcc Cu and rhombohedral Sb.", "An estimate puts this formula's other structure higher. It rests on a stored DFT result in VASP's r²SCAN, shifted by a fit to the scale of our DFT code's r²SCAN. Only the shift depends on a structure that a learned potential relaxed. The nearest is in space group Pnma, and is estimated to lie about 5 meV per atom higher.", "The relaxed crystal is itself among the listed phases, one from the Materials Project, and the Materials Project or the COD lists a sample in its space group.", "No lower state came from starting with parallel spins.", "Its electrons could fill whole bands, but these overlap the next by at least 1.01 eV."]}, "run_times": {"relaxation_and_ground_state": ["The learned potential PET-OMat, first guess at the structure, which DFT may not use (8 atoms): 7 s on 4 vCPUs (Intel Xeon).", "Our DFT code, r²SCAN single point, 5 runs (8 atoms): from 8 s (196 k-points, spin-polarised, light settings) to 19 s (486 k-points) on 4 vCPUs (AMD EPYC), summing to 65 s.", "Our DFT code, r²SCAN relaxation (8 atoms, 216 k-points, 5 steps): 28 s on 4 vCPUs (AMD EPYC).", "Our DFT code, r²SCAN single point with band energies, 3 runs (8 atoms, 256 k-points): from 15 s (bands at 15 k-points) to 28 s (bands at 126 k-points) on 4 vCPUs (AMD EPYC), summing to 59 s.", "Our DFT code, r²SCAN single point with band energies (8 atoms, 256 k-points, bands at 378 k-points): 14 s on 16 vCPUs (AMD EPYC)."]}}